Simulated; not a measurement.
{"formula": "La6AlBi", "space_group": "P4/mmm", "property": "magnetic ground state among collinear orders", "method": {"name": "r²SCAN", "program": "dft", "known_error": "On metals with no moment on V to Ni or in an f shell in our tests, it told rightly whether a magnet has a net moment or is an antiferromagnet in 4 of 7, gave moments to 7 of 18 that have no magnetic order, and made weak magnets' moments several times too large. Its competing phases and elements may have used any of our builds. Put on one zero, their energies agreed within 0.13 meV per atom in nine of ten, but about one magnetic run in fifty ended in another state."}, "notes": ["The moments are spins alone, and a site's is that within a sphere whose radius is about 0.4 of its atom's shortest bond.", "A label such as La1 counts that element's sites, in the structure's order.", "The values with spin–orbit coupling rest on a further run, with no atom moved and the spins started along c. All the others leave it out."], "caution": "Some of these results are doubtful; see the notes after them.", "values": {"magnetic_order": "ferromagnetic", "kind_of_order_is_decided_in_this_method": false, "net_moment_μB_per_formula_unit": 0.24, "magnetisation_T": 0.011, "site_moments_μB": {"La1": 0.1, "La2": -0.05}, "spin_polarisation_at_fermi_level_percent": -2, "with_spin_orbit": {"sizes_of_spin_moments_μB": {"La": {"from": 0.12, "to": 0.23}}, "net_spin_moment_μB_per_formula_unit": 1.71}, "without_it_on_the_same_k_points": {"sizes_of_spin_moments_μB": {"La": {"from": 0.12, "to": 0.24}}, "net_spin_moment_μB_per_formula_unit": 1.72}, "list_of_orders": [{"order": "parallel spins (0.2 μB on La)", "energy_meV_per_magnetic_atom": -8.1}, {"order": "parallel spins on La2 with La1 opposed", "energy_meV_per_magnetic_atom": -3.3}, {"order": "parallel spins", "energy_meV_per_magnetic_atom": -0.8}, {"order": "no moments", "energy_meV_per_magnetic_atom": 0}]}, "structure": {"cell": {"a": 5.011, "c": 10.154}, "sites": [["La", "1a", 0, 0, 0], ["La", "1b", 0, 0, 0.5], ["La", "4i", 0, 0.5, 0.2422], ["Al", "1c", 0.5, 0.5, 0], ["Bi", "1d", 0.5, 0.5, 0.5]], "relaxed_in": "r²SCAN", "starting_structure": "a calculated one from the Alexandria database"}, "ground_state": {"method": "r²SCAN", "program": "dft", "energy_above_hull_meV_per_atom": 62}, "notes_on_the_results": {"notes": ["By their coarse meshes of k-points, the list's energies can be several meV off.", "The polarisation is averaged over about 0.1 eV, and is negative since it favours the minority spin.", "The magnetic order is undecided, since the lowest states are too close to rank with confidence. One of them has a net moment of 2.4 μB per formula unit, and the values are for another. DFT often gives a metal weak moments that the real one lacks, so this one's may not be real.", "This is the lowest state found from 21 collinear starts. The list's distances and energies, per magnetic atom, are from rougher runs with fewer k-points, on the structure relaxed from parallel spins. With the full k-points, and relaxed only where that promised a gain, the best other state lies 0.4 meV per magnetic atom higher. The atoms that count as magnetic here are 1/3 of the La.", "Its states at the Fermi level have no value with spin–orbit coupling, since the ground state and the further runs with it and without it don't all have the same net moment, which may or may not be the coupling's doing."]}}